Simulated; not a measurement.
{"formula": "C9H11N3S2", "space_group": "P-1", "property": "band gap", "method": {"name": "HSE06, without phonons or spin–orbit coupling, but for the values that name the coupling", "program": "dft", "known_error": ""}, "notes": ["HSE06's band edges were sought on its k-mesh, at points where the ground state's bands lie at or near their edges, and where its own levels pointed to a narrower gap. So a place that symmetry doesn't fix is usually taken from those bands, and is only rough.", "Coordinates of k are in the reciprocal axes of the conventional cell."], "caution": "The crystal's structure or ground state is in some doubt; see the notes after the results.", "values": {"band_gap_eV": 3.11, "gap_type": "indirect", "valence_top_at": "near k = (0.29, −0.34, 0.14)", "conduction_bottom_at": "zone-boundary point k = (0.5, 0, 0)", "least_direct_gap_eV": 3.18, "least_direct_gap_at": "zone-boundary point k = (0.5, 0, 0)", "band_gap_with_spin_orbit_eV": 3.11}, "structure": {"cell": {"a": 6.291, "b": 7.264, "c": 12.064, "alpha": 72.61, "beta": 73.39, "gamma": 79.44}, "sites": [["C", "2i", 0.0365, 0.1901, 0.2139], ["C", "2i", 0.0252, 0.7496, 0.0097], ["C", "2i", 0.0627, 0.7042, 0.131], ["C", "2i", 0.1885, 0.185, 0.0094], ["C", "2i", 0.1704, 0.7492, 0.8125], ["C", "2i", 0.2198, 0.1563, 0.1224], ["C", "2i", 0.2871, 0.6209, 0.1517], ["C", "2i", 0.2734, 0.8338, 0.4882], ["C", "2i", 0.2828, 0.2796, 0.5868], ["H", "2i", 0.0387, 0.6074, 0.3573], ["H", "2i", 0.0545, 0.1734, 0.3032], ["H", "2i", 0.1214, 0.8896, 0.4573], ["H", "2i", 0.2848, 0.4683, 0.202], ["H", "2i", 0.2608, 0.6845, 0.542], ["H", "2i", 0.3254, 0.162, 0.9351], ["H", "2i", 0.3174, 0.7219, 0.7433], ["H", "2i", 0.3852, 0.113, 0.1384], ["H", "2i", 0.3384, 0.6967, 0.2041], ["H", "2i", 0.3005, 0.9244, 0.5392], ["H", "2i", 0.4098, 0.6269, 0.0668], ["N", "2i", 0.0966, 0.311, 0.6717], ["N", "2i", 0.1116, 0.2633, 0.7867], ["N", "2i", 0.2022, 0.7188, 0.9216], ["S", "2i", 0.2907, 0.3488, 0.4412], ["S", "2i", 0.4913, 0.8413, 0.3539]], "relaxed_in": "r²SCAN+rVV10", "starting_structure": "a measured one from the Crystallography Open Database"}, "ground_state": {"method": "r²SCAN+rVV10", "program": "dft", "energy_above_hull_meV_per_atom": 233, "band_gap_eV": 2.36, "magnetic_order": "none"}, "notes_on_the_results": {"notes": ["Spin–orbit coupling doesn't change the gap in r²SCAN on this structure, and so is taken not to change HSE06's.", "The remaining notes are on the crystal's structure and ground state.", "The crystal's relaxation moved far from the starting structure.", "Its volume ends 8% smaller and its cell's b ends 11% shorter than in the measured structure from which it began. The calculation leaves out thermal and zero-point expansion."]}, "run_times": {"this_property": ["HSE06 single point with band energies (50 atoms, 24 k-points, bands at 5 k-points): 28 s on 32 vCPUs (AMD EPYC).", "r²SCAN single point, 2 runs (50 atoms): 8 s (24 k-points) and 13 s (90 k-points) on 16 vCPUs (AMD EPYC).", "r²SCAN single point with band energies, 3 runs (50 atoms, 24 k-points): from 9 s (bands at 15 k-points) to 22 s (bands at 110 k-points) on 16 vCPUs (AMD EPYC), summing to 41 s.", "r²SCAN+SOC single point with band energies (50 atoms, 24 k-points, with a search for the band edges over many further k-points): 20 s on 16 vCPUs (AMD EPYC).", "Together these used 37 vCPU-minutes.", "Of these, the runs added for a study of the band edges with spin–orbit coupling (methods run: r²SCAN, r²SCAN+SOC) used 22 vCPU-minutes.", "A calculation may also rest on runs that weren't added for it."]}}